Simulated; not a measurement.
{"formula": "Er2ReC2", "space_group": "Pnma", "property": "relaxed structure and formation energy", "method": {"name": "r²SCAN", "program": "our DFT code", "known_error": "On compounds of trivalent lanthanides with 4f in the core in our tests, it missed measured volumes by 1.5% and five formation enthalpies by 0.1 eV per atom on average. Its competing phases and elements may have used any of our builds. Put on one zero, their energies agreed within 0.13 meV per atom in nine of ten, but about one magnetic run in fifty ended in another state."}, "notes": ["A learned potential took the relaxation's first steps, and DFT finished it. No distortion of lower symmetry was looked for, except any that an order of spins or orbitals brings, so the crystal may be unstable against one.", "The values with spin–orbit coupling rest on a further run, with no atom moved. All the others leave it out. In our tests on six compounds, our DFT code and VASP differed by 0.01 eV per atom on average in the coupling's effect on the formation energy. The coupling's change in the states at the Fermi level is from a coarse mesh of k-points, which in our tests left it up to 0.06 per eV per atom off.", "The hull is built from a list of measured and predicted phases of these elements, in the same method. Most of those were relaxed by a learned potential and then loosely by DFT, which in a few left the potential's cell as it was.", "The states at the Fermi level are averaged over about 0.1 eV.", "A label such as Er1 counts that element's sites, in the structure's order.", "Our list of phases has no other structure of this formula, so none was compared.", "Er is calculated as trivalent, with its 4f electrons held in the core, so their moment and levels are left out. Its PAW file is pslibrary's, regenerated with an added f projector that was set by agreement with VASP.", "Holding 4f in the core leaves false steps in formation energy from one lanthanide to the next. The energy above the hull mostly cancels these steps. A frozen 4f shell overstates the lanthanides' contraction.", "Its values with spin–orbit coupling are our DFT code's without it, plus the changes that VASP finds in r²SCAN, since our DFT code can't add it with our PAW files that hold 4f electrons in the core."], "structure": {"cell": {"a": 6.504, "b": 5.042, "c": 9.755}, "sites": [["Er", "4c", 0.0343, 0.25, 0.2164], ["Er", "4c", 0.1783, 0.25, 0.5571], ["Re", "4c", 0.2189, 0.25, 0.8673], ["C", "4c", 0.3238, 0.25, 0.0505], ["C", "4c", 0.4511, 0.25, 0.7409]], "relaxed_in": "r²SCAN", "before_relaxation": {"source": "a calculated one from the Materials Project", "space_group": "Pnma", "cell": {"a": 6.514, "b": 5.039, "c": 9.758}, "sites": [["Er", "4c", 0.0349, 0.25, 0.2156], ["Er", "4c", 0.1773, 0.25, 0.5577], ["Re", "4c", 0.2182, 0.25, 0.8677], ["C", "4c", 0.3246, 0.25, 0.0512], ["C", "4c", 0.4503, 0.25, 0.741]]}}, "values": {"formation_energy_eV_per_atom": -0.605, "energy_above_hull_meV_per_atom": 0, "band_gap_eV": 0.0, "states_at_fermi_level_per_eV_per_atom": 0.36, "unenhanced_sommerfeld_coefficient_mJ_per_K2_per_mol_of_atoms": 0.84, "density_g_per_cm3": 11.31, "volume_Å3_per_atom": 15.99, "magnetic_order_without_4f_moments": "none", "formation_energy_with_spin_orbit_eV_per_atom": -0.588, "band_gap_with_spin_orbit_eV": 0.0, "states_at_fermi_level_with_spin_orbit_per_eV_per_atom": 0.37, "dimensions_of_bonding": 3, "is_polar": false, "nearest_neighbours_Å": {"Re–C": 1.91, "Er–C": 2.46}, "neighbours": {"Er1": "4 C (1 at 2.48, 2 at 2.53 and 1 at 2.65 Å), 5 Re (2 at 3.12, 2 at 3.33 and 1 at 3.61 Å) and 8 Er at 3.32 to 3.63 Å", "Er2": "5 C (1 at 2.46, 3 at 2.52 and 1 at 2.53 Å), 4 Re (1 at 3.04, 1 at 3.08 and 2 at 3.20 Å) and 8 Er at 3.45 to 3.63 Å [1 more Re at 3.59 Å]", "Re": "3 C (1 at 1.91, 1 at 1.95 and 1 at 2.04 Å) and 8 Er at 3.04 to 3.33 Å [distorted ReC₃ trigonal plane]", "C1": "1 Re at 1.91 Å and 5 Er at 2.48 to 2.65 Å", "C2": "2 Re at 1.95 and 2.04 Å (172° apart) and 4 Er (1 at 2.46, 1 at 2.52 and 2 at 2.53 Å)"}, "shortest_distances_of_other_pairs_Å": {"Re–Re": 3.98}, "lowest_mixture_of_other_formulas": [{"formula": "Er3ReC3", "space_group": "Cmcm", "share_of_atoms": 0.778, "formation_energy_eV_per_atom": -0.591, "structure_is_from": "Alexandria"}, {"formula": "Er2Re2C3", "space_group": "C2/m", "share_of_atoms": 0.156, "formation_energy_eV_per_atom": -0.483, "structure_is_from": "Alexandria"}, {"formula": "ErRe2", "space_group": "P6_3/mmc", "share_of_atoms": 0.067, "formation_energy_eV_per_atom": -0.317, "structure_is_from": "the Materials Project"}], "energy_above_that_mixture_meV_per_atom": -49}, "notes_on_the_results": {"notes": ["Through its 4 C, Er1 shares edges with 4 Er, and corners with 6 Er (Er–C–Er 80 to 168°) and 6 Re. Through its 5 C, Er2 shares edges with 6 Er and 2 Re, and corners with 6 Er (Er–C–Er 83 to 177°) and 3 Re. Through its 3 C, Re shares edges with 2 Er, and corners with 9 Er and 2 Re (Re–C–Re 172°).", "The formation energy is relative to hcp Er (taken without spin, though weak 5d moments would lower that metal by about 20 meV per atom in r²SCAN with 4f frozen), hcp Re and graphite.", "The relaxed crystal is itself among the listed phases, one from the Materials Project, and the Materials Project or the COD lists a sample in its space group.", "No lower state came from starting with parallel spins."]}, "run_times": {"relaxation_and_ground_state": ["The learned potential PET-OMat, first guess at the structure, which DFT may not use (20 atoms): 8 s on 4 vCPUs (AMD EPYC).", "Our DFT code, r²SCAN single point, 2 runs (20 atoms): 23 s (108 k-points, light settings) and 57 s (36 k-points, spin-polarised) on 4 vCPUs (AMD EPYC).", "Our DFT code, r²SCAN single point, 3 runs (20 atoms): from 14 s (108 k-points, spin-polarised, light settings) to 18 s (288 k-points) on 16 vCPUs (AMD EPYC), summing to 47 s.", "Our DFT code, r²SCAN relaxation (20 atoms, 120 k-points, 5 steps): 20 s on 16 vCPUs (AMD EPYC).", "Our DFT code, r²SCAN single point with band energies (20 atoms, 144 k-points, bands at 150 k-points): 23 s on 16 vCPUs (AMD EPYC)."]}}